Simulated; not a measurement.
{"formula": "Y2IrO6", "space_group": "P4_2/mnm", "property": "effective masses", "method": {"name": "r²SCAN without spin–orbit coupling or phonons, as the bare bands' conductivity masses, averaged over each edge's carriers at 300 K", "program": "The DFT code and BoltzTraP2 26.3.1", "known_error": "We have no test on magnets, whose masses depend strongly on the functional."}, "notes": ["A carrier's mass is the harmonic mean over directions.", "The distance to the next band is the least at one k-point, among the states within 0.1 eV of the edge.", "The masses are averaged over magnetic domains.", "Spin–orbit coupling on its heavy atoms can change the masses markedly.", "The moments are held in their order, which a real crystal may have lost at 300 K. Another order, even of nearly the same energy, can halve or double a heavy mass.", "The remaining notes are on the crystal's structure and ground state.", "With spin–orbit coupling a gap in r²SCAN is usually too narrow, so it needn't be nearer the real one than the gap without.", "The magnetic orders were compared without spin–orbit coupling, which is strong on Ir, and can change which is lowest.", "r²SCAN can choose the wrong magnetic order, or give one to a crystal that really has none."], "caution": "Some of these results are doubtful; see the notes after them.", "structure": {"cell": {"a": 4.944, "c": 9.927}, "sites": [["Y", "4e", 0, 0, 0.3318], ["Ir", "2a", 0, 0, 0], ["O", "4f", 0.2755, 0.2755, 0], ["O", "8j", 0.3155, 0.3155, 0.3552]], "relaxed_in": "r²SCAN", "starting_structure": "a calculated one from the Alexandria database"}, "values": {"electron_mass_mₑ": 2.7, "electron_masses_by_direction_mₑ": {"in the ab plane": 3.1, "along c": 2.1}, "electron_density_of_states_mass_mₑ": 4.3, "effective_density_of_conduction_states_at_300_K_per_cm3": 2.3e+20, "distance_to_the_next_conduction_band_of_its_spin_eV": 0.0, "hole_mass_mₑ": 2.0, "hole_masses_by_direction_mₑ": {"in the ab plane": 1.6, "along c": 4.2}, "hole_density_of_states_mass_mₑ": 2.1, "effective_density_of_valence_states_at_300_K_per_cm3": 7.6e+19, "distance_to_the_next_valence_band_of_its_spin_eV": 0.02}, "ground_state": {"method": "r²SCAN", "program": "dft", "energy_above_hull_meV_per_atom": 74, "magnetic_order": "antiferromagnetic"}, "notes_on_the_results": {"notes": ["The gap of these bands, 0.60 eV, is well under HSE06's, 1.78, so their edges may be other states than the real ones, or have other shapes.", "The magnetic cell is twice as large as the crystal's primitive cell. That folds the bands, so the next band can be the same one, brought from another wavevector.", "The remaining notes are on the crystal's structure and ground state.", "Another structure of this formula, one from Alexandria in space group P2_1/c, lies 36 meV per atom below the crystal.", "The ground state's band edges weren't searched for again with spin–orbit coupling, so its gap with that may be too wide.", "Without a U, the gap in r²SCAN of a compound with moments on an open d shell can be several times too narrow."]}, "run_times": {"this_property": ["r²SCAN single point with band energies, 5 runs (36 atoms, 90 k-points, spin-polarised): from 29 s (bands at 30 k-points) to 1.8 min (bands at 320 k-points) on 16 vCPUs (AMD EPYC), summing to 6.4 min.", "BoltzTraP2, band interpolation and Boltzmann transport (36 atoms, 24 bands, 429 irreducible k-points): 6 s on 4 vCPUs (Intel Xeon).", "Together these used 1.7 vCPU-hours."]}}